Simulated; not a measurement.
{"formula": "Ca2Cu5Al5", "space_group": "Pmmm", "property": "electron–phonon coupling and superconductivity", "method": {"name": "Harmonic phonons and their coupling to the electrons by linear response in r²SCAN, without spin–orbit coupling, and then the isotropic Eliashberg equations, with an assumed μ* of 0.13, the conventional value (arXiv:cond-mat/9604124), which we take at the phonons' root mean square energy", "program": "dft", "known_error": "In our tests on 39 superconductors it gave 0.3 to 5.5 times the measured transition temperature, and typically 1.3 times, on 20 its λ was typically 1.5 times the value inferred from experiment, and a few metals that hardly superconduct, or don't, got transitions of up to 12 K."}, "notes": ["The mesh of phonons stands for a supercell 12 Å wide. The electrons' smearing of 0.4 eV, with which the phonons were calculated, can hide a weak charge-density wave. For the sums over the Fermi surface, the phonons and their coupling were interpolated onto a much denser mesh.", "A transition temperature of zero means that none was found down to 0.1 K."], "caution": "Some of these results are doubtful; see the notes after them.", "structure": {"cell": {"a": 4.078, "b": 5.324, "c": 9.104}, "sites": [["Ca", "1a", 0, 0, 0], ["Ca", "1g", 0, 0.5, 0.5], ["Cu", "1d", 0.5, 0, 0.5], ["Cu", "2q", 0, 0, 0.3389], ["Cu", "2r", 0, 0.5, 0.1679], ["Al", "1f", 0.5, 0.5, 0], ["Al", "4v", 0.5, 0.2498, 0.2603]], "relaxed_in": "r²SCAN", "starting_structure": "a guess, made by putting other elements into another crystal's structure, and relaxing or resizing it with learned potentials"}, "values": {"electron_phonon_coupling_lambda": 0.33, "lambda_by_the_element_that_moves": {"Ca": 0.05, "Cu": 0.16, "Al": 0.13}, "three_lowest_branches_share_of_lambda_percent": 15, "most_strongly_coupled_share_of_the_zone_that_gives_half_of_lambda_percent": 45, "superconducting_temperature_K": 0.0, "superconducting_temperature_at_other_mu_star_K": {"0.10": 0.24, "0.16": 0}, "superconducting_temperature_anisotropic_K": 0.0, "sommerfeld_coefficient_with_phonon_enhancement_mJ_per_K2_per_mol_of_formula_units": 14, "states_of_both_spins_at_fermi_level_per_eV_per_atom": 0.38, "plasma_energy_eV": 5.2, "root_mean_square_fermi_speed_1e6_m_per_s": 0.67, "coupling_weighted_logarithmic_mean_phonon_energy_meV": 20, "coupling_weighted_root_mean_square_phonon_energy_meV": 24, "lambda_times_mean_square_phonon_energy_meV2": 190, "phonon_energy_below_which_half_of_lambda_lies_meV": 21, "highest_phonon_energy_meV": 53}, "ground_state": {"method": "r²SCAN", "program": "dft", "energy_above_hull_meV_per_atom": 6, "magnetic_order": "none"}, "notes_on_the_results": {"notes": ["The density of states is averaged over much less than 0.1 eV, and a mean over that range differs from it.", "With an eighth of the points on the mesh for the Fermi surface, λ comes out within 1%. The full mesh's density of states is within 3% of the converged one. The phonons' own mesh wasn't refined. At q = (0, 0, 0.5), q = (0, 0.5, 0.5), q = (0.5, 0, 0.5) and q = (0.5, 0.5, 0.5) in the reciprocal axes of the cell that is given, where a distortion would double the primitive cell, the phonons are merely interpolated, so an instability there could be missed."]}, "run_times": {"this_property": ["r²SCAN single point, 2 runs (12 atoms): 10 s (48 k-points) and 45 s (432 k-points) on 4 vCPUs (Intel Xeon).", "r²SCAN relaxation (12 atoms, 180 k-points, 3 steps): 12 s on 16 vCPUs (Intel Xeon).", "r²SCAN DFPT electron–phonon coupling with its ground state, Boltzmann resistivity and Eliashberg equations (12 atoms, 216 k-points, 8-point q-mesh, 4,096-point fine k- and q-mesh): 63 min on 60 vCPUs (Intel Xeon).", "Together these used 64 vCPU-hours."]}}